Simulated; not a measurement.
{"formula": "Au4GaSn", "space_group": "C2/m", "property": "electric field gradients and quadrupole couplings", "method": {"name": "r²SCAN", "program": "dft", "known_error": "These runs use's own PAW data, which differ from the ground state's."}, "notes": ["The gradients are for atoms at rest. Vzz is the tensor's principal value of largest size. A coupling is the size of eQVzz/h, for the isotope's tabulated quadrupole moment Q (Stone, IAEA, INDC(NDS)-0833, 2021). A site's number counts its element's sites in the structure's order.", "Spin–orbit coupling is left out, which can move the gradients at and beside Au and Sn. In our tests it moved some heavy elements' by next to nothing, and Bi's in Bi₂Se₃ by over half."], "caution": "Some of these results are doubtful; see the notes after them.", "structure": {"cell": {"a": 5.21, "b": 5.33, "c": 8.201, "beta": 93.53}, "sites": [["Au", "4i", 0.0337, 0, 0.6782], ["Au", "4i", 0.4491, 0, 0.1601], ["Ga", "2a", 0, 0, 0], ["Sn", "2d", 0, 0.5, 0.5]], "relaxed_in": "r²SCAN", "starting_structure": "a calculated one from the Alexandria database"}, "values": {"sites": {"Au1": {"Vzz_1e21_V_per_m2": -14.0, "asymmetry": 0.34, "Vzz_axis": "along its bonds to Au and Ga", "isotope": "197Au", "quadrupole_coupling_size_MHz": 185, "highest_NQR_line_MHz": 94.0}, "Au2": {"Vzz_1e21_V_per_m2": -15.5, "asymmetry": 0.48, "Vzz_axis": "along c (along its bonds to Au and Sn)", "isotope": "197Au", "quadrupole_coupling_size_MHz": 205, "highest_NQR_line_MHz": 106}, "Ga": {"Vzz_1e21_V_per_m2": -10.2, "asymmetry": 0.6, "isotope": "69Ga", "quadrupole_coupling_size_MHz": 42.2, "highest_NQR_line_MHz": 22.3}, "Sn": {"Vzz_1e21_V_per_m2": -17.4, "asymmetry": 0.33}}}, "ground_state": {"method": "r²SCAN", "program": "dft", "energy_above_hull_meV_per_atom": 61, "magnetic_order": "none"}, "notes_on_the_results": {"notes": ["By Löwdin's projections in the DFT code, Au1's d orbitals hold 9.69 electrons, and dxy + dx²−y² − (dxz + dyz)/2 − dz² is +0.04, with z along the axis of Vzz; Au2's d orbitals hold 9.67 electrons, and dxy + dx²−y² − (dxz + dyz)/2 − dz² is +0.03, with z along the axis of Vzz. These counts move charge from anions to cations, so they compare only between sites with like neighbours, and to about 0.03 electron. A positive imbalance makes Vzz more positive, but uneven p orbitals, which aren't counted, often outweigh it.", "The gradient at Au1 and Au2 is less sure than the known error says. Those of linear gold(I) were 11 to 38% too small, and those of square-planar gold(III) up to 1.9 mm/s off, most of all where the measured one is near zero.", "At Ga and Sn, a coarser mesh of k-points may change the gradient by up to a quarter, or by 0.04 × 10²¹ V/m² where it is small."]}, "run_times": {"this_property": ["r²SCAN single point with electric field gradients (6 atoms, 3,610 k-points): 33 s on 16 vCPUs (Intel Xeon).", "r²SCAN single point with electric field gradients on a coarser k-mesh as a check (6 atoms, 1,690 k-points): 53 s on 4 vCPUs (Intel Xeon).", "r²SCAN single point (6 atoms, 800 k-points): 45 s on 4 vCPUs (AMD EPYC).", "Together these used 15 vCPU-minutes."]}}